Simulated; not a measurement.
{"material": "amorphous Ti₀.₆La₀.₄O₁.₁N₀.₄₇ on GaN", "family": "amorphous insulators on GaN and silicon carbide", "design": {"channel": "GaN", "host": "Ti", "guest": "La", "share": 0.4, "nitrogen": 0.3}, "what": "one periodic stack of amorphous Ti₀.₆La₀.₄O₁.₁N₀.₄₇ and GaN(0001), with two interfaces", "formula": "Ga120La17Ti26H18N143O52", "method": "Quenched from the melt with the learned potential PET-MAD, and partly relaxed in r²SCAN with the channel's inner planes held. The barriers use this stack's line-up, HSE06 edges for the channel, and dielectric-dependent PBE0 edges for the vibrating glass. The channel is two mirrored halves, whose backs are capped with hydrogen and face each other across a gap.", "check_against_measurements": {"summary": "Barriers for holes were compared with 18 photoemission values from three groups, mostly of simple oxides on GaN. A change of insulator within one group's values was 0.63 eV off, against 1.03 eV for predicting no change, but among the metal oxides alone it was hardly better than predicting no change. Barriers for electrons failed the same check (1.6 eV off, no better than no change), and oxynitrides, the interface's own dipole and the other properties are unchecked.", "properties": {"barrier for holes": {"bar": "missed, with an error in a change of 0.63 eV, where 0.5 was allowed and predicting no change gives 1.03", "least_change_taken_as_resolved": "0.65 eV"}}, "failed": {"barrier for electrons": "an error in a change of 1.63 eV, against a bar of 0.50 and 1.60 for predicting no change"}}, "known_limit": "Against 12 measured cases on GaN and SiC, ten of this method's conduction edges were within about 0.8 eV, as often high as low. MgO's was about 3 eV too low, and that of an oxide of Al and Ti 1.5 eV too high. So a change in the barrier for electrons between insulators was no better than predicting none.", "caveats": ["By our own rule, a cell is partly crystallised if its cations' strongest Bragg peak is over half a perfect crystal's. Glassy ones have 0.15 to 0.4 of it, and some lie between.", "The hybrid's gaps of these glasses can miss those of real films by about 2 eV either way. Silica's is 9.9 eV against a measured 8.9 (Afanas'ev and Stesmans, 2000), and MgO's barriers on GaN are 2.3 eV for holes and 0.1 for electrons, against a measured 1.2 and 2.8 (Supardan and colleagues, 2019)."], "against_photoemission": "This very pair wasn't compared. In the check's TiO₂ on GaN, the insulator's conduction edge over the channel's valence edge is 0.53 eV above one group's measured value, and the barrier for holes is 0.34 eV above one group's measured value. Nitrogen moves the valence edge, and this design may miss by another amount.", "quench_ps": 13.8, "partly_crystallised": false, "strongest_bragg_peak_of_the_cations": 0.231, "barriers_ev": {"electrons": 0.677, "holes": -0.107}, "r2scan_gap_at_one_k_point_ev": 1.854, "largest_force_left_ev_angstrom": 0.097, "structure_from_learned_potential": {"lattice_angstrom": [[9.567, 5.524, 0.0], [-9.567, 5.524, 0.0], [0.0, 0.0, 46.63]], "sites_fractional": [["Ga", 0.0043, 0.505, 0.6004], ["Ga", 0.1649, 0.8326, 0.5995], ["Ga", 0.0007, 0.0042, 0.6013], ["Ga", 0.1653, 0.3356, 0.6017], ["Ga", 0.3357, 0.6713, 0.6041], ["Ga", 0.3339, 0.165, 0.6042], ["Ga", 0.4993, 0.4994, 0.6031], ["Ga", 0.6696, 0.84, 0.5986], ["Ga", 0.4985, 0.0009, 0.6015], ["Ga", 0.6667, 0.3336, 0.5931], ["Ga", 0.8276, 0.6658, 0.6041], ["Ga", 0.8411, 0.1722, 0.6005], ["N", 0.171, 0.6693, 0.5875], ["N", 0.3337, 0.001, 0.588], ["N", 0.1699, 0.1692, 0.5886], ["N", 0.3345, 0.5036, 0.5893], ["N", 0.4992, 0.8361, 0.5874], ["N", 0.4988, 0.3335, 0.5879], ["N", 0.6644, 0.6674, 0.5885], ["N", 0.8377, 0.0053, 0.5864], ["N", 0.6676, 0.166, 0.5876], ["N", 0.834, 0.5032, 0.5881], ["N", 0.9958, 0.8324, 0.5882], ["N", 0.0017, 0.3378, 0.5865], ["Ga", 0.1684, 0.6672, 0.5458], ["Ga", 0.3335, 0.0007, 0.546], ["Ga", 0.1671, 0.167, 0.5465], ["Ga", 0.3334, 0.501, 0.5469], ["Ga", 0.4988, 0.8328, 0.5458], ["Ga", 0.4971, 0.3333, 0.5453], ["Ga", 0.6664, 0.6661, 0.5463], ["Ga", 0.8346, 0.0007, 0.5451], ["Ga", 0.6667, 0.1643, 0.5449], ["Ga", 0.8358, 0.503, 0.5452], ["Ga", 0.999, 0.8333, 0.5462], ["Ga", 0.0008, 0.3339, 0.5453], ["N", 0.0, 0.5, 0.5323], ["N", 0.1667, 0.8333, 0.5323], ["N", 0.0, 0.0, 0.5323], ["N", 0.1667, 0.3333, 0.5323], ["N", 0.3333, 0.6667, 0.5323], ["N", 0.3333, 0.1667, 0.5323], ["N", 0.5, 0.5, 0.5323], ["N", 0.6667, 0.8333, 0.5323], ["N", 0.5, 0.0, 0.5323], ["N", 0.6667, 0.3333, 0.5323], ["N", 0.8333, 0.6667, 0.5323], ["N", 0.8333, 0.1667, 0.5323], ["Ga", 0.0, 0.5, 0.4903], ["Ga", 0.1667, 0.8333, 0.4903], ["Ga", 0.0, 0.0, 0.4903], ["Ga", 0.1667, 0.3333, 0.4903], ["Ga", 0.3333, 0.6667, 0.4903], ["Ga", 0.3333, 0.1667, 0.4903], ["Ga", 0.5, 0.5, 0.4903], ["Ga", 0.6667, 0.8333, 0.4903], ["Ga", 0.5, 0.0, 0.4903], ["Ga", 0.6667, 0.3333, 0.4903], ["Ga", 0.8333, 0.6667, 0.4903], ["Ga", 0.8333, 0.1667, 0.4903], ["N", 0.1667, 0.6667, 0.4766], ["N", 0.3333, 1.0, 0.4766], ["N", 0.1667, 0.1667, 0.4766], ["N", 0.3333, 0.5, 0.4766], ["N", 0.5, 0.8333, 0.4766], ["N", 0.5, 0.3333, 0.4766], ["N", 0.6667, 0.6667, 0.4766], ["N", 0.8333, 1.0, 0.4766], ["N", 0.6667, 0.1667, 0.4766], ["N", 0.8333, 0.5, 0.4766], ["N", 0.0, 0.8333, 0.4766], ["N", 1.0, 0.3333, 0.4766], ["Ga", 0.1667, 0.6667, 0.4346], ["Ga", 0.3333, 1.0, 0.4346], ["Ga", 0.1667, 0.1667, 0.4346], ["Ga", 0.3333, 0.5, 0.4346], ["Ga", 0.5, 0.8333, 0.4346], ["Ga", 0.5, 0.3333, 0.4346], ["Ga", 0.6667, 0.6667, 0.4346], ["Ga", 0.8333, 1.0, 0.4346], ["Ga", 0.6667, 0.1667, 0.4346], ["Ga", 0.8333, 0.5, 0.4346], ["Ga", 0.0, 0.8333, 0.4346], ["Ga", 1.0, 0.3333, 0.4346], ["N", 0.0, 0.5, 0.4209], ["N", 0.1667, 0.8333, 0.4209], ["N", 0.0, 0.0, 0.4209], ["N", 0.1667, 0.3333, 0.4209], ["N", 0.3333, 0.6667, 0.4209], ["N", 0.3333, 0.1667, 0.4209], ["N", 0.5, 0.5, 0.4209], ["N", 0.6667, 0.8333, 0.4209], ["N", 0.5, 0.0, 0.4209], ["N", 0.6667, 0.3333, 0.4209], ["N", 0.8333, 0.6667, 0.4209], ["N", 0.8333, 0.1667, 0.4209], ["Ga", 0.0, 0.5, 0.3789], ["Ga", 0.1667, 0.8333, 0.3789], ["Ga", 0.0, 0.0, 0.3789], ["Ga", 0.1667, 0.3333, 0.3789], ["Ga", 0.3333, 0.6667, 0.3789], ["Ga", 0.3333, 0.1667, 0.3789], ["Ga", 0.5, 0.5, 0.3789], ["Ga", 0.6667, 0.8333, 0.3789], ["Ga", 0.5, 0.0, 0.3789], ["Ga", 0.6667, 0.3333, 0.3789], ["Ga", 0.8333, 0.6667, 0.3789], ["Ga", 0.8333, 0.1667, 0.3789], ["N", 0.1667, 0.6667, 0.3652], ["N", 0.3333, 1.0, 0.3652], ["N", 0.1667, 0.1667, 0.3652], ["N", 0.3333, 0.5, 0.3652], ["N", 0.5, 0.8333, 0.3652], ["N", 0.5, 0.3333, 0.3652], ["N", 0.6667, 0.6667, 0.3652], ["N", 0.8333, 1.0, 0.3652], ["N", 0.6667, 0.1667, 0.3652], ["N", 0.8333, 0.5, 0.3652], ["N", 0.0, 0.8333, 0.3652], ["N", 1.0, 0.3333, 0.3652], ["H", 0.3333, 1.0, 0.3433], ["H", 0.1667, 0.1667, 0.3433], ["H", 0.3333, 0.5, 0.3433], ["H", 0.5, 0.8333, 0.3433], ["H", 0.6667, 0.6667, 0.3433], ["H", 0.6667, 0.1667, 0.3433], ["H", 0.8333, 0.5, 0.3433], ["H", 0.0, 0.8333, 0.3433], ["H", 1.0, 0.3333, 0.3433], ["Ga", 0.996, 0.4963, 0.0012], ["Ga", 0.1654, 0.8271, 0.9997], ["Ga", 0.0046, 0.9983, 0.0009], ["Ga", 0.1735, 0.3506, 0.9995], ["Ga", 0.3488, 0.6775, 0.9973], ["Ga", 0.3225, 0.1653, 0.0033], ["Ga", 0.5144, 0.4977, 0.9976], ["Ga", 0.6732, 0.8374, 0.9989], ["Ga", 0.498, 0.009, 0.9985], ["Ga", 0.6731, 0.3323, 0.0021], ["Ga", 0.839, 0.6714, 0.9995], ["Ga", 0.8376, 0.1629, 0.0009], ["N", 0.1725, 0.6621, 0.0129], ["N", 0.3274, 0.998, 0.0142], ["N", 0.1612, 0.175, 0.0145], ["N", 0.3506, 0.5097, 0.012], ["N", 0.5076, 0.8443, 0.0124], ["N", 0.5017, 0.3279, 0.0142], ["N", 0.6706, 0.669, 0.0128], ["N", 0.837, 0.9975, 0.0146], ["N", 0.6702, 0.1648, 0.0138], ["N", 0.8341, 0.5023, 0.0146], ["N", 0.0044, 0.8316, 0.0151], ["N", 0.0003, 0.3337, 0.0147], ["Ga", 0.1681, 0.666, 0.0552], ["Ga", 0.3325, 0.999, 0.0559], ["Ga", 0.1649, 0.1678, 0.0561], ["Ga", 0.3364, 0.5019, 0.0547], ["Ga", 0.5012, 0.8348, 0.0548], ["Ga", 0.5004, 0.3334, 0.056], ["Ga", 0.6671, 0.667, 0.055], ["Ga", 0.8335, 0.9992, 0.0559], ["Ga", 0.6669, 0.1657, 0.0558], ["Ga", 0.8337, 0.5009, 0.0562], ["Ga", 0.0006, 0.8328, 0.0561], ["Ga", 0.0002, 0.3331, 0.056], ["N", 0.0, 0.5, 0.0694], ["N", 0.1667, 0.8333, 0.0694], ["N", 0.0, 0.0, 0.0694], ["N", 0.1667, 0.3333, 0.0694], ["N", 0.3333, 0.6667, 0.0694], ["N", 0.3333, 0.1667, 0.0694], ["N", 0.5, 0.5, 0.0694], ["N", 0.6667, 0.8333, 0.0694], ["N", 0.5, 0.0, 0.0694], ["N", 0.6667, 0.3333, 0.0694], ["N", 0.8333, 0.6667, 0.0694], ["N", 0.8333, 0.1667, 0.0694], ["Ga", 0.0, 0.5, 0.1114], ["Ga", 0.1667, 0.8333, 0.1114], ["Ga", 0.0, 0.0, 0.1114], ["Ga", 0.1667, 0.3333, 0.1114], ["Ga", 0.3333, 0.6667, 0.1114], ["Ga", 0.3333, 0.1667, 0.1114], ["Ga", 0.5, 0.5, 0.1114], ["Ga", 0.6667, 0.8333, 0.1114], ["Ga", 0.5, 0.0, 0.1114], ["Ga", 0.6667, 0.3333, 0.1114], ["Ga", 0.8333, 0.6667, 0.1114], ["Ga", 0.8333, 0.1667, 0.1114], ["N", 0.1667, 0.6667, 0.1251], ["N", 0.3333, 1.0, 0.1251], ["N", 0.1667, 0.1667, 0.1251], ["N", 0.3333, 0.5, 0.1251], ["N", 0.5, 0.8333, 0.1251], ["N", 0.5, 0.3333, 0.1251], ["N", 0.6667, 0.6667, 0.1251], ["N", 0.8333, 1.0, 0.1251], ["N", 0.6667, 0.1667, 0.1251], ["N", 0.8333, 0.5, 0.1251], ["N", 0.0, 0.8333, 0.1251], ["N", 1.0, 0.3333, 0.1251], ["Ga", 0.1667, 0.6667, 0.1671], ["Ga", 0.3333, 1.0, 0.1671], ["Ga", 0.1667, 0.1667, 0.1671], ["Ga", 0.3333, 0.5, 0.1671], ["Ga", 0.5, 0.8333, 0.1671], ["Ga", 0.5, 0.3333, 0.1671], ["Ga", 0.6667, 0.6667, 0.1671], ["Ga", 0.8333, 1.0, 0.1671], ["Ga", 0.6667, 0.1667, 0.1671], ["Ga", 0.8333, 0.5, 0.1671], ["Ga", 0.0, 0.8333, 0.1671], ["Ga", 1.0, 0.3333, 0.1671], ["N", 0.0, 0.5, 0.1808], ["N", 0.1667, 0.8333, 0.1808], ["N", 0.0, 0.0, 0.1808], ["N", 0.1667, 0.3333, 0.1808], ["N", 0.3333, 0.6667, 0.1808], ["N", 0.3333, 0.1667, 0.1808], ["N", 0.5, 0.5, 0.1808], ["N", 0.6667, 0.8333, 0.1808], ["N", 0.5, 0.0, 0.1808], ["N", 0.6667, 0.3333, 0.1808], ["N", 0.8333, 0.6667, 0.1808], ["N", 0.8333, 0.1667, 0.1808], ["Ga", 0.0, 0.5, 0.2228], ["Ga", 0.1667, 0.8333, 0.2228], ["Ga", 0.0, 0.0, 0.2228], ["Ga", 0.1667, 0.3333, 0.2228], ["Ga", 0.3333, 0.6667, 0.2228], ["Ga", 0.3333, 0.1667, 0.2228], ["Ga", 0.5, 0.5, 0.2228], ["Ga", 0.6667, 0.8333, 0.2228], ["Ga", 0.5, 0.0, 0.2228], ["Ga", 0.6667, 0.3333, 0.2228], ["Ga", 0.8333, 0.6667, 0.2228], ["Ga", 0.8333, 0.1667, 0.2228], ["N", 0.1667, 0.6667, 0.2365], ["N", 0.3333, 1.0, 0.2365], ["N", 0.1667, 0.1667, 0.2365], ["N", 0.3333, 0.5, 0.2365], ["N", 0.5, 0.8333, 0.2365], ["N", 0.5, 0.3333, 0.2365], ["N", 0.6667, 0.6667, 0.2365], ["N", 0.8333, 1.0, 0.2365], ["N", 0.6667, 0.1667, 0.2365], ["N", 0.8333, 0.5, 0.2365], ["N", 0.0, 0.8333, 0.2365], ["N", 1.0, 0.3333, 0.2365], ["H", 0.3333, 1.0, 0.2584], ["H", 0.1667, 0.1667, 0.2584], ["H", 0.3333, 0.5, 0.2584], ["H", 0.5, 0.8333, 0.2584], ["H", 0.6667, 0.6667, 0.2584], ["H", 0.6667, 0.1667, 0.2584], ["H", 0.8333, 0.5, 0.2584], ["H", 0.0, 0.8333, 0.2584], ["H", 1.0, 0.3333, 0.2584], ["La", 0.4007, 0.2118, 0.8176], ["O", 0.515, 0.0118, 0.6425], ["Ti", 0.4923, 0.9706, 0.7957], ["Ti", 0.5489, 0.5505, 0.7773], ["O", 0.0628, 0.1879, 0.9255], ["O", 0.6051, 0.1841, 0.8052], ["La", 0.2987, 0.2997, 0.6708], ["La", 0.4707, 0.5617, 0.8602], ["Ti", 0.9226, 0.7947, 0.7267], ["O", 0.5326, 0.6487, 0.7482], ["O", 0.2207, 0.9128, 0.9093], ["O", 0.6931, 0.8556, 0.9588], ["O", 0.6774, 0.8778, 0.6375], ["N", 1.0, 0.9856, 0.7993], ["Ti", 0.3332, 0.2503, 0.744], ["N", 0.0027, 0.9586, 0.9612], ["Ti", 0.009, 0.3052, 0.9427], ["O", 0.4766, 0.9218, 0.9074], ["O", 0.4231, 0.7753, 0.704], ["O", 0.2996, 0.1959, 0.9644], ["O", 0.4979, 0.4881, 0.6426], ["O", 0.1509, 0.8255, 0.6395], ["O", 0.8526, 0.2165, 0.742], ["O", 0.714, 0.7646, 0.8574], ["O", 0.4097, 0.1109, 0.862], ["O", 0.287, 0.824, 0.8599], ["Ti", 0.4677, 0.9805, 0.867], ["N", 0.1895, 0.6049, 0.786], ["La", 0.0572, 0.397, 0.8688], ["O", 0.0599, 0.546, 0.7331], ["O", 0.9957, 0.991, 0.6415], ["Ti", 0.0035, 0.8038, 0.939], ["O", 0.9725, 0.6958, 0.9046], ["Ti", 0.5667, 0.2948, 0.88], ["O", 0.2653, 0.3773, 0.7616], ["Ti", 0.4665, 0.2406, 0.9503], ["Ti", 0.1644, 0.607, 0.949], ["O", 0.3599, 0.7055, 0.6437], ["La", 0.2886, 0.5542, 0.7293], ["O", 0.0468, 0.6132, 0.8559], ["Ti", 0.131, 0.7262, 0.8879], ["N", 0.9032, 0.0637, 0.8569], ["N", 0.3737, 0.7385, 0.9547], ["La", 0.5378, 0.6836, 0.6691], ["N", 0.4687, 0.056, 0.9591], ["La", 0.8256, 0.5383, 0.8284], ["N", 0.0149, 0.8692, 0.692], ["N", 0.5654, 0.4007, 0.8502], ["O", 0.1945, 0.1347, 0.845], ["La", 0.6589, 0.2774, 0.7547], ["N", 0.8596, 0.1539, 0.9604], ["O", 0.1064, 0.2979, 0.8118], ["La", 0.3569, 0.4447, 0.9299], ["La", 0.6947, 0.1652, 0.9238], ["La", 0.1972, 0.1128, 0.8948], ["N", 0.4342, 0.2506, 0.9123], ["La", 0.7318, 0.8668, 0.8128], ["O", 0.2532, 0.566, 0.8383], ["Ti", 0.3425, 0.8998, 0.9389], ["O", 0.7118, 0.422, 0.9054], ["O", 0.5391, 0.839, 0.7853], ["N", 0.1558, 0.7854, 0.9587], ["O", 0.8715, 0.9347, 0.7343], ["N", 0.8473, 0.1801, 0.6413], ["La", 0.3211, 0.8597, 0.6714], ["Ti", 0.0295, 0.6172, 0.7686], ["Ti", 0.9454, 0.3677, 0.7167], ["O", 0.1738, 0.6083, 0.9088], ["O", 0.5358, 0.0394, 0.7566], ["Ti", 0.1992, 0.7251, 0.8221], ["O", 0.1782, 0.1769, 0.72], ["Ti", 0.551, 0.8066, 0.9289], ["O", 0.9418, 0.9166, 0.9075], ["O", 0.5106, 0.3662, 0.7734], ["N", 0.8519, 0.6645, 0.9587], ["Ti", 0.2413, 0.486, 0.8031], ["O", 0.2679, 0.3832, 0.883], ["N", 0.8383, 0.3619, 0.6865], ["O", 0.4711, 0.2663, 0.7203], ["O", 0.9277, 0.3275, 0.9106], ["O", 0.7116, 0.6489, 0.7954], ["N", 0.0567, 0.7973, 0.7531], ["Ti", 0.9917, 0.8271, 0.6537], ["O", 0.7801, 0.6208, 0.7175], ["Ti", 0.8929, 0.0068, 0.9415], ["N", 0.3054, 0.9153, 0.8035], ["Ti", 0.7201, 0.4955, 0.9419], ["O", 0.8555, 0.4791, 0.7788], ["La", 0.9641, 0.0662, 0.6892], ["O", 0.4072, 0.4977, 0.6972], ["N", 0.5196, 0.6611, 0.9085], ["Ti", 0.1228, 0.9059, 0.7867], ["O", 0.732, 0.9688, 0.9099], ["O", 0.7141, 0.9856, 0.6902], ["N", 0.8244, 0.6661, 0.6448], ["O", 0.6812, 0.3252, 0.961], ["O", 0.8606, 0.3465, 0.8381], ["La", 0.0199, 0.1648, 0.7633], ["Ti", 0.8127, 0.9148, 0.8815], ["O", 0.6519, 0.173, 0.8741], ["Ti", 0.9857, 0.3557, 0.6588], ["N", 0.0691, 0.3395, 0.6954], ["La", 0.6186, 0.8992, 0.7376], ["O", 0.8148, 0.109, 0.8027], ["O", 0.9801, 0.4824, 0.9607], ["N", 0.5701, 0.9662, 0.8364], ["N", 0.5478, 0.461, 0.9579], ["O", 0.3497, 0.1662, 0.6427], ["N", 0.0426, 0.7241, 0.8066], ["N", 0.1848, 0.4386, 0.9614], ["O", 0.2608, 0.1109, 0.7712], ["La", 0.721, 0.4819, 0.6787], ["O", 0.1418, 0.33, 0.6408], ["Ti", 0.7313, 0.1632, 0.83], ["Ti", 0.6861, 0.0315, 0.6546], ["Ti", 0.0405, 0.1169, 0.8285], ["O", 0.0179, 0.5092, 0.6395], ["O", 0.4306, 0.5335, 0.8074]]}, "structure_after_r2scan": {"lattice_angstrom": [[9.567, 5.524, 0.0], [-9.567, 5.524, 0.0], [0.0, 0.0, 46.63]], "sites_fractional": [["Ga", 0.0018, 0.5029, 0.6008], ["Ga", 0.1621, 0.8309, 0.6002], ["Ga", 0.9991, 0.0028, 0.6021], ["Ga", 0.164, 0.3353, 0.6029], ["Ga", 0.3334, 0.6729, 0.6038], ["Ga", 0.3314, 0.162, 0.6053], ["Ga", 0.498, 0.4985, 0.6045], ["Ga", 0.6673, 0.8365, 0.5988], ["Ga", 0.4982, 0.0003, 0.6004], ["Ga", 0.6662, 0.3328, 0.5938], ["Ga", 0.8267, 0.6647, 0.6031], ["Ga", 0.8402, 0.1695, 0.6005], ["N", 0.1677, 0.668, 0.5875], ["N", 0.3315, 0.9992, 0.5882], ["N", 0.1685, 0.1687, 0.5892], ["N", 0.3335, 0.5035, 0.5899], ["N", 0.4986, 0.8355, 0.587], ["N", 0.497, 0.3316, 0.5888], ["N", 0.6615, 0.6647, 0.5882], ["N", 0.8358, 0.0021, 0.5866], ["N", 0.668, 0.166, 0.5873], ["N", 0.833, 0.5016, 0.5875], ["N", 0.9957, 0.8331, 0.5879], ["N", 0.0011, 0.3364, 0.5867], ["Ga", 0.1679, 0.6671, 0.546], ["Ga", 0.3329, 0.0004, 0.5463], ["Ga", 0.1669, 0.1671, 0.5471], ["Ga", 0.3333, 0.5009, 0.5474], ["Ga", 0.4988, 0.8327, 0.5457], ["Ga", 0.4967, 0.3332, 0.546], ["Ga", 0.6657, 0.6657, 0.5464], ["Ga", 0.8345, 0.0003, 0.5454], ["Ga", 0.667, 0.1648, 0.545], ["Ga", 0.8355, 0.5025, 0.5453], ["Ga", 0.9991, 0.8336, 0.5463], ["Ga", 0.001, 0.3339, 0.5457], ["N", 0.0, 0.5, 0.5323], ["N", 0.1667, 0.8333, 0.5323], ["N", 0.0, 0.0, 0.5323], ["N", 0.1667, 0.3333, 0.5323], ["N", 0.3333, 0.6667, 0.5323], ["N", 0.3333, 0.1667, 0.5323], ["N", 0.5, 0.5, 0.5323], ["N", 0.6667, 0.8333, 0.5323], ["N", 0.5, 0.0, 0.5323], ["N", 0.6667, 0.3333, 0.5323], ["N", 0.8333, 0.6667, 0.5323], ["N", 0.8333, 0.1667, 0.5323], ["Ga", 0.0, 0.5, 0.4903], ["Ga", 0.1667, 0.8333, 0.4903], ["Ga", 0.0, 0.0, 0.4903], ["Ga", 0.1667, 0.3333, 0.4903], ["Ga", 0.3333, 0.6667, 0.4903], ["Ga", 0.3333, 0.1667, 0.4903], ["Ga", 0.5, 0.5, 0.4903], ["Ga", 0.6667, 0.8333, 0.4903], ["Ga", 0.5, 0.0, 0.4903], ["Ga", 0.6667, 0.3333, 0.4903], ["Ga", 0.8333, 0.6667, 0.4903], ["Ga", 0.8333, 0.1667, 0.4903], ["N", 0.1667, 0.6667, 0.4766], ["N", 0.3333, 1.0, 0.4766], ["N", 0.1667, 0.1667, 0.4766], ["N", 0.3333, 0.5, 0.4766], ["N", 0.5, 0.8333, 0.4766], ["N", 0.5, 0.3333, 0.4766], ["N", 0.6667, 0.6667, 0.4766], ["N", 0.8333, 1.0, 0.4766], ["N", 0.6667, 0.1667, 0.4766], ["N", 0.8333, 0.5, 0.4766], ["N", 0.0, 0.8333, 0.4766], ["N", 1.0, 0.3333, 0.4766], ["Ga", 0.1667, 0.6667, 0.4346], ["Ga", 0.3333, 1.0, 0.4346], ["Ga", 0.1667, 0.1667, 0.4346], ["Ga", 0.3333, 0.5, 0.4346], ["Ga", 0.5, 0.8333, 0.4346], ["Ga", 0.5, 0.3333, 0.4346], ["Ga", 0.6667, 0.6667, 0.4346], ["Ga", 0.8333, 1.0, 0.4346], ["Ga", 0.6667, 0.1667, 0.4346], ["Ga", 0.8333, 0.5, 0.4346], ["Ga", 0.0, 0.8333, 0.4346], ["Ga", 1.0, 0.3333, 0.4346], ["N", 0.0, 0.5, 0.4209], ["N", 0.1667, 0.8333, 0.4209], ["N", 0.0, 0.0, 0.4209], ["N", 0.1667, 0.3333, 0.4209], ["N", 0.3333, 0.6667, 0.4209], ["N", 0.3333, 0.1667, 0.4209], ["N", 0.5, 0.5, 0.4209], ["N", 0.6667, 0.8333, 0.4209], ["N", 0.5, 0.0, 0.4209], ["N", 0.6667, 0.3333, 0.4209], ["N", 0.8333, 0.6667, 0.4209], ["N", 0.8333, 0.1667, 0.4209], ["Ga", 0.0, 0.5, 0.3789], ["Ga", 0.1667, 0.8333, 0.3789], ["Ga", 0.0, 0.0, 0.3789], ["Ga", 0.1667, 0.3333, 0.3789], ["Ga", 0.3333, 0.6667, 0.3789], ["Ga", 0.3333, 0.1667, 0.3789], ["Ga", 0.5, 0.5, 0.3789], ["Ga", 0.6667, 0.8333, 0.3789], ["Ga", 0.5, 0.0, 0.3789], ["Ga", 0.6667, 0.3333, 0.3789], ["Ga", 0.8333, 0.6667, 0.3789], ["Ga", 0.8333, 0.1667, 0.3789], ["N", 0.1667, 0.6667, 0.3652], ["N", 0.3333, 1.0, 0.3652], ["N", 0.1667, 0.1667, 0.3652], ["N", 0.3333, 0.5, 0.3652], ["N", 0.5, 0.8333, 0.3652], ["N", 0.5, 0.3333, 0.3652], ["N", 0.6667, 0.6667, 0.3652], ["N", 0.8333, 1.0, 0.3652], ["N", 0.6667, 0.1667, 0.3652], ["N", 0.8333, 0.5, 0.3652], ["N", 0.0, 0.8333, 0.3652], ["N", 1.0, 0.3333, 0.3652], ["H", 0.3333, 1.0, 0.3433], ["H", 0.1667, 0.1667, 0.3433], ["H", 0.3333, 0.5, 0.3433], ["H", 0.5, 0.8333, 0.3433], ["H", 0.6667, 0.6667, 0.3433], ["H", 0.6667, 0.1667, 0.3433], ["H", 0.8333, 0.5, 0.3433], ["H", 0.0, 0.8333, 0.3433], ["H", 1.0, 0.3333, 0.3433], ["Ga", 0.9931, 0.4937, 0.0014], ["Ga", 0.163, 0.8249, 0.9999], ["Ga", 0.0017, 0.9964, 0.0008], ["Ga", 0.1707, 0.3487, 0.999], ["Ga", 0.3458, 0.6767, 0.997], ["Ga", 0.3205, 0.1643, 0.0037], ["Ga", 0.5111, 0.4961, 0.9975], ["Ga", 0.6693, 0.8358, 0.9991], ["Ga", 0.4948, 0.0086, 0.998], ["Ga", 0.6703, 0.331, 0.002], ["Ga", 0.8359, 0.6689, 0.9998], ["Ga", 0.8349, 0.1614, 0.0008], ["N", 0.1698, 0.6599, 0.0131], ["N", 0.3254, 0.9969, 0.0142], ["N", 0.1585, 0.1732, 0.0146], ["N", 0.3475, 0.5084, 0.0119], ["N", 0.5045, 0.8436, 0.0123], ["N", 0.4999, 0.3274, 0.0143], ["N", 0.6678, 0.6677, 0.0128], ["N", 0.8344, 0.9959, 0.0146], ["N", 0.6675, 0.1636, 0.0137], ["N", 0.8316, 0.5003, 0.0147], ["N", 0.0022, 0.8302, 0.015], ["N", 0.998, 0.3315, 0.0148], ["Ga", 0.1678, 0.6657, 0.0552], ["Ga", 0.3324, 0.9988, 0.0558], ["Ga", 0.1643, 0.1677, 0.056], ["Ga", 0.3361, 0.5018, 0.0545], ["Ga", 0.5006, 0.8348, 0.0547], ["Ga", 0.5004, 0.3335, 0.0559], ["Ga", 0.6666, 0.6668, 0.0549], ["Ga", 0.8333, 0.9991, 0.0558], ["Ga", 0.6665, 0.1655, 0.0556], ["Ga", 0.8335, 0.5006, 0.0561], ["Ga", 0.0004, 0.8327, 0.0561], ["Ga", 0.0001, 0.3329, 0.0559], ["N", 0.0, 0.5, 0.0694], ["N", 0.1667, 0.8333, 0.0694], ["N", 0.0, 0.0, 0.0694], ["N", 0.1667, 0.3333, 0.0694], ["N", 0.3333, 0.6667, 0.0694], ["N", 0.3333, 0.1667, 0.0694], ["N", 0.5, 0.5, 0.0694], ["N", 0.6667, 0.8333, 0.0694], ["N", 0.5, 0.0, 0.0694], ["N", 0.6667, 0.3333, 0.0694], ["N", 0.8333, 0.6667, 0.0694], ["N", 0.8333, 0.1667, 0.0694], ["Ga", 0.0, 0.5, 0.1114], ["Ga", 0.1667, 0.8333, 0.1114], ["Ga", 0.0, 0.0, 0.1114], ["Ga", 0.1667, 0.3333, 0.1114], ["Ga", 0.3333, 0.6667, 0.1114], ["Ga", 0.3333, 0.1667, 0.1114], ["Ga", 0.5, 0.5, 0.1114], ["Ga", 0.6667, 0.8333, 0.1114], ["Ga", 0.5, 0.0, 0.1114], ["Ga", 0.6667, 0.3333, 0.1114], ["Ga", 0.8333, 0.6667, 0.1114], ["Ga", 0.8333, 0.1667, 0.1114], ["N", 0.1667, 0.6667, 0.1251], ["N", 0.3333, 1.0, 0.1251], ["N", 0.1667, 0.1667, 0.1251], ["N", 0.3333, 0.5, 0.1251], ["N", 0.5, 0.8333, 0.1251], ["N", 0.5, 0.3333, 0.1251], ["N", 0.6667, 0.6667, 0.1251], ["N", 0.8333, 1.0, 0.1251], ["N", 0.6667, 0.1667, 0.1251], ["N", 0.8333, 0.5, 0.1251], ["N", 0.0, 0.8333, 0.1251], ["N", 1.0, 0.3333, 0.1251], ["Ga", 0.1667, 0.6667, 0.1671], ["Ga", 0.3333, 1.0, 0.1671], ["Ga", 0.1667, 0.1667, 0.1671], ["Ga", 0.3333, 0.5, 0.1671], ["Ga", 0.5, 0.8333, 0.1671], ["Ga", 0.5, 0.3333, 0.1671], ["Ga", 0.6667, 0.6667, 0.1671], ["Ga", 0.8333, 1.0, 0.1671], ["Ga", 0.6667, 0.1667, 0.1671], ["Ga", 0.8333, 0.5, 0.1671], ["Ga", 0.0, 0.8333, 0.1671], ["Ga", 1.0, 0.3333, 0.1671], ["N", 0.0, 0.5, 0.1808], ["N", 0.1667, 0.8333, 0.1808], ["N", 0.0, 0.0, 0.1808], ["N", 0.1667, 0.3333, 0.1808], ["N", 0.3333, 0.6667, 0.1808], ["N", 0.3333, 0.1667, 0.1808], ["N", 0.5, 0.5, 0.1808], ["N", 0.6667, 0.8333, 0.1808], ["N", 0.5, 0.0, 0.1808], ["N", 0.6667, 0.3333, 0.1808], ["N", 0.8333, 0.6667, 0.1808], ["N", 0.8333, 0.1667, 0.1808], ["Ga", 0.0, 0.5, 0.2228], ["Ga", 0.1667, 0.8333, 0.2228], ["Ga", 0.0, 0.0, 0.2228], ["Ga", 0.1667, 0.3333, 0.2228], ["Ga", 0.3333, 0.6667, 0.2228], ["Ga", 0.3333, 0.1667, 0.2228], ["Ga", 0.5, 0.5, 0.2228], ["Ga", 0.6667, 0.8333, 0.2228], ["Ga", 0.5, 0.0, 0.2228], ["Ga", 0.6667, 0.3333, 0.2228], ["Ga", 0.8333, 0.6667, 0.2228], ["Ga", 0.8333, 0.1667, 0.2228], ["N", 0.1667, 0.6667, 0.2365], ["N", 0.3333, 1.0, 0.2365], ["N", 0.1667, 0.1667, 0.2365], ["N", 0.3333, 0.5, 0.2365], ["N", 0.5, 0.8333, 0.2365], ["N", 0.5, 0.3333, 0.2365], ["N", 0.6667, 0.6667, 0.2365], ["N", 0.8333, 1.0, 0.2365], ["N", 0.6667, 0.1667, 0.2365], ["N", 0.8333, 0.5, 0.2365], ["N", 0.0, 0.8333, 0.2365], ["N", 1.0, 0.3333, 0.2365], ["H", 0.3333, 1.0, 0.2584], ["H", 0.1667, 0.1667, 0.2584], ["H", 0.3333, 0.5, 0.2584], ["H", 0.5, 0.8333, 0.2584], ["H", 0.6667, 0.6667, 0.2584], ["H", 0.6667, 0.1667, 0.2584], ["H", 0.8333, 0.5, 0.2584], ["H", 0.0, 0.8333, 0.2584], ["H", 1.0, 0.3333, 0.2584], ["La", 0.3766, 0.2103, 0.8175], ["O", 0.518, 0.0216, 0.6407], ["Ti", 0.4658, 0.9653, 0.7951], ["Ti", 0.5201, 0.5453, 0.7761], ["O", 0.0481, 0.1777, 0.9249], ["O", 0.5788, 0.1785, 0.8043], ["La", 0.288, 0.2903, 0.6731], ["La", 0.4497, 0.5589, 0.8586], ["Ti", 0.8877, 0.776, 0.7276], ["O", 0.4956, 0.642, 0.7477], ["O", 0.2037, 0.9046, 0.9101], ["O", 0.6843, 0.8528, 0.9591], ["O", 0.6647, 0.8663, 0.6376], ["N", 0.9736, 0.9778, 0.7998], ["Ti", 0.2993, 0.2404, 0.7446], ["N", 0.9921, 0.9529, 0.9612], ["Ti", 0.0021, 0.2997, 0.9423], ["O", 0.4625, 0.9148, 0.9069], ["O", 0.3932, 0.7758, 0.7039], ["O", 0.2958, 0.1935, 0.9652], ["O", 0.4943, 0.4854, 0.6442], ["O", 0.1436, 0.8232, 0.64], ["O", 0.8126, 0.191, 0.7404], ["O", 0.7007, 0.7442, 0.8564], ["O", 0.3867, 0.1065, 0.8621], ["O", 0.2626, 0.8187, 0.8595], ["Ti", 0.4453, 0.974, 0.867], ["N", 0.1579, 0.5942, 0.7852], ["La", 0.0407, 0.395, 0.8677], ["O", 0.0111, 0.5209, 0.7341], ["O", 0.9894, 0.9855, 0.642], ["Ti", 0.997, 0.8004, 0.9395], ["O", 0.954, 0.6848, 0.9059], ["Ti", 0.5437, 0.2861, 0.8801], ["O", 0.2219, 0.3666, 0.7618], ["Ti", 0.4586, 0.2405, 0.9495], ["Ti", 0.1566, 0.603, 0.9486], ["O", 0.3517, 0.7156, 0.6427], ["La", 0.2488, 0.5496, 0.7295], ["O", 0.0242, 0.6048, 0.8564], ["Ti", 0.1117, 0.7182, 0.888], ["N", 0.8811, 0.0361, 0.8582], ["N", 0.3652, 0.7315, 0.9545], ["La", 0.5054, 0.6792, 0.6705], ["N", 0.4615, 0.0523, 0.9584], ["La", 0.7977, 0.532, 0.8304], ["N", 0.9839, 0.8484, 0.6929], ["N", 0.5447, 0.3957, 0.8505], ["O", 0.1744, 0.1361, 0.8448], ["La", 0.6269, 0.2734, 0.7541], ["N", 0.8513, 0.1505, 0.9603], ["O", 0.0764, 0.2934, 0.8138], ["La", 0.3535, 0.4504, 0.929], ["La", 0.6865, 0.1644, 0.9229], ["La", 0.1767, 0.103, 0.8941], ["N", 0.4122, 0.2458, 0.9122], ["La", 0.7104, 0.8604, 0.8138], ["O", 0.2337, 0.5653, 0.8368], ["Ti", 0.3323, 0.8959, 0.9386], ["O", 0.6926, 0.4045, 0.9058], ["O", 0.5188, 0.8376, 0.7853], ["N", 0.1496, 0.7812, 0.9594], ["O", 0.8403, 0.9182, 0.7342], ["N", 0.8456, 0.1683, 0.6411], ["La", 0.3236, 0.8854, 0.6706], ["Ti", 0.994, 0.6027, 0.7698], ["Ti", 0.9081, 0.346, 0.7158], ["O", 0.1615, 0.6059, 0.9087], ["O", 0.5067, 0.0348, 0.7563], ["Ti", 0.1754, 0.7176, 0.8217], ["O", 0.1459, 0.1655, 0.7201], ["Ti", 0.5441, 0.8074, 0.9286], ["O", 0.9267, 0.9037, 0.9084], ["O", 0.4784, 0.3593, 0.7714], ["N", 0.8458, 0.6581, 0.9594], ["Ti", 0.2119, 0.4744, 0.8021], ["O", 0.2527, 0.3889, 0.8831], ["N", 0.81, 0.345, 0.6842], ["O", 0.4301, 0.2532, 0.7188], ["O", 0.9186, 0.3237, 0.9105], ["O", 0.6816, 0.6429, 0.7944], ["N", 0.0219, 0.7829, 0.7541], ["Ti", 0.981, 0.82, 0.6543], ["O", 0.7469, 0.5995, 0.7189], ["Ti", 0.8807, 0.0012, 0.9416], ["N", 0.2784, 0.9069, 0.803], ["Ti", 0.7141, 0.4936, 0.9417], ["O", 0.8202, 0.466, 0.7806], ["La", 0.9427, 0.0532, 0.6903], ["O", 0.368, 0.4923, 0.6968], ["N", 0.5217, 0.6684, 0.9071], ["Ti", 0.0922, 0.8939, 0.7873], ["O", 0.7232, 0.9662, 0.9104], ["O", 0.6897, 0.9731, 0.6897], ["N", 0.8208, 0.6598, 0.6432], ["O", 0.6734, 0.3235, 0.9612], ["O", 0.8319, 0.3391, 0.8395], ["La", 0.9846, 0.1551, 0.7645], ["Ti", 0.7898, 0.8886, 0.883], ["O", 0.6266, 0.163, 0.8739], ["Ti", 0.9741, 0.3467, 0.6588], ["N", 0.043, 0.3299, 0.6962], ["La", 0.5923, 0.8966, 0.7376], ["O", 0.7967, 0.1063, 0.8045], ["O", 0.9758, 0.4776, 0.9613], ["N", 0.5456, 0.9607, 0.8362], ["N", 0.5418, 0.4601, 0.9575], ["O", 0.3379, 0.1534, 0.6439], ["N", 0.0163, 0.7165, 0.8074], ["N", 0.178, 0.4313, 0.9609], ["O", 0.2315, 0.1042, 0.7717], ["La", 0.7074, 0.4828, 0.6769], ["O", 0.1386, 0.3305, 0.6419], ["Ti", 0.7029, 0.1591, 0.8298], ["Ti", 0.6792, 0.0246, 0.6537], ["Ti", 0.0148, 0.1084, 0.8293], ["O", 0.0028, 0.5003, 0.6397], ["O", 0.3985, 0.5101, 0.8068]]}, "definitions": "The barrier for holes is the channel's valence edge less the insulator's, and that for electrons is the insulator's conduction edge less the channel's. By our own rule, the glass's valence edge passes over one filled level for every 20 anions, which in oxides usually puts it 0.2 to 0.7 eV under the highest, and with nitrogen can put it further. Its conduction edge passes over up to as many empty levels that are spread over fewer than ten atoms.", "run_times": ["r²SCAN and HSE06 on the channel's crystal (4 atoms): 11 s on 16 vCPUs (Intel Xeon).", "melt, quench and vibrations of the glass with PET-MAD, 6 runs (103 atoms): 1,806 to 2,824 s each on 4 vCPUs (AMD EPYC).", "r²SCAN relaxation of the glass in the DFT code, 6 runs (103 atoms): 212 to 596 s each on 16 vCPUs (AMD EPYC, Intel Xeon).", "levels of the glass in the DFT code, once with HSE06 and twice with dielectric-dependent PBE0, 6 runs (103 atoms): 296 to 743 s each on 16 vCPUs (AMD EPYC, Intel Xeon).", "melt and quench of the insulator on the channel with PET-MAD, 10 runs (286 atoms): 671 to 1,709 s each on 16 vCPUs (AMD EPYC, Intel Xeon).", "r²SCAN relaxation of the stack in the DFT code, 10 runs (376 atoms): 395 to 1,137 s each on 16 vCPUs (AMD EPYC, Intel Xeon)."]}